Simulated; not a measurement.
{"formula": "C4H12F3FeN2O4S", "space_group": "P-1", "property": "magnetic ordering temperature, exchange couplings and magnons", "method": {"name": "r²SCAN+rVV10 fit to collinear orders' energies, with a classical Monte Carlo", "program": "The DFT code and UppASD 6.0.2", "known_error": "On insulators in our tests, it came within a quarter of the measured ordering temperature for 8 of 17, and was mostly too high."}, "notes": ["The couplings are from the energies of collinear orders, with the relaxed crystal held. 13 runs were made, in cells of up to 108 atoms. The k-meshes have 12 to 24 points.", "The Curie–Weiss temperature is much rougher than an ordering temperature, and can have the wrong sign where couplings compete.", "A coupling's neighbours are the number of such pairs that an atom of its first site has, on average.", "With the same couplings, quantum spins S would have mean-field and Curie–Weiss temperatures (S + 1)/S times as large as these classical ones.", "For Cr, Mn, Fe and Ni, r²SCAN's couplings are about 1.2 to 2.2 times too strong (judging by Alaei et al., arXiv:2504.15764). Classical spins order too low, which partly hides that in the temperature.", "An element's sites are numbered as they come in the structure.", "The remaining notes are on the crystal's structure and ground state.", "Without a U, the gap in r²SCAN+rVV10 of a compound with moments on an open d shell can be several times too narrow.", "r²SCAN+rVV10 can choose the wrong magnetic order, or give one to a crystal that really has none."], "caution": "Some of these results are doubtful; see the notes after them.", "values": {"curie_temperature_K": null, "mean_field_temperature_K": 196, "curie_weiss_temperature_K": -203, "model_keeps_the_order": true, "magnon_bandwidth_meV": 20, "mean_spins_with_what_they_induce_μB": {"Fe1": 5.0, "Fe2": 5.0}, "chief_couplings": [{"pair": "Fe1–Fe2", "distance_Å": 3.65, "neighbours": 2, "spins": "opposed", "J_meV": -25.8}, {"pair": "Fe1–Fe1", "distance_Å": 7.31, "neighbours": 2, "spins": "parallel", "J_meV": -0.44}, {"pair": "Fe2–Fe2", "distance_Å": 7.31, "neighbours": 2, "spins": "parallel", "J_meV": -0.44}]}, "structure": {"cell": {"a": 7.308, "b": 8.35, "c": 8.479, "alpha": 70.79, "beta": 73.2, "gamma": 69.27}, "sites": [["N", "2i", 0.0776, 0.1496, 0.4329], ["N", "2i", 0.3009, 0.5149, 0.9928], ["H", "2i", 0.0882, 0.1761, 0.3033], ["H", "2i", 0.137, 0.8452, 0.3425], ["H", "2i", 0.1319, 0.2374, 0.4556], ["H", "2i", 0.1581, 0.5939, 0.9824], ["H", "2i", 0.2217, 0.6977, 0.5288], ["H", "2i", 0.2103, 0.9527, 0.6265], ["H", "2i", 0.2484, 0.4578, 0.2593], ["H", "2i", 0.3074, 0.3871, 1.0011], ["H", "2i", 0.3178, 0.6542, 0.1499], ["H", "2i", 0.3589, 0.9606, 0.4167], ["H", "2i", 0.402, 0.5732, 0.7281], ["H", "2i", 0.4102, 0.7243, 0.8311], ["Fe", "1a", 0, 0, 0], ["Fe", "1d", 0.5, 0, 0], ["C", "2i", 0.1339, 0.8309, 0.4754], ["C", "2i", 0.2103, 0.968, 0.4942], ["C", "2i", 0.3476, 0.5168, 0.1518], ["C", "2i", 0.4386, 0.5854, 0.8382], ["O", "2i", 0.0916, 0.1658, 0.7845], ["O", "2i", 0.1095, 0.4509, 0.7845], ["O", "2i", 0.2747, 0.3258, 0.5397], ["O", "2i", 0.4054, 0.1983, 0.7985], ["S", "2i", 0.2187, 0.2907, 0.7256], ["F", "2i", 0.0461, 0.8323, 0.876], ["F", "2i", 0.2726, 0.9109, 0.0417], ["F", "2i", 0.3543, 0.1572, 0.14]], "relaxed_in": "r²SCAN+rVV10", "starting_structure": "a measured one from the Crystallography Open Database"}, "ground_state": {"method": "r²SCAN+rVV10", "program": "dft", "energy_above_hull_meV_per_atom": 128, "magnetic_order": "ferrimagnetic"}, "notes_on_the_results": {"notes": ["They are fitted to E = −Σ J e·e over pairs of unit vectors, so a positive J favours parallel spins. There are 5 couplings, out to 8.2 Å, which take in those of longer bonds. Of the couplings, 2 are too small to tell from none, and taken as none. The fit misses the energies by 0.01 meV per spin, where those energies span 52 meV per spin.", "All of one atom's couplings add up to: Fe1 +50.6, Fe2 +50.6 meV. In such a sum each counts as positive where it favours this order. In the model, parallel spins lie 52 meV per spin above this order, with the structure held.", "In the model this order is stable against every small turn, so no spiral, canting or other order lies lower.", "In a classical Monte Carlo (UppASD) it orders at 6.9 K, against 196 K in mean field. Its couplings of over a twentieth of the strongest join the spins only into chains. The Monte Carlo's figure then rests on what little holds the order together, and on the shape of the sample that was simulated, so it isn't given as a value. Whether and where the real crystal orders would also depend on quantum fluctuations and on the anisotropy, which is left out.", "The magnons are from linear spin-wave theory without anisotropy, and long waves travel at 11 km/s in the fastest direction. The long waves' speed in the slowest direction couldn't be settled.", "The remaining notes are on the crystal's structure and ground state.", "Its opposed Fe moments are equal, as in an antiferromagnet, and it counts as ferrimagnetic only because no symmetry relates their sites."]}, "run_times": {"this_property": ["r²SCAN+rVV10 single point, 13 runs (spin-polarised): from 15 s (54 atoms, 24 k-points) to 39 s (108 atoms, 12 k-points) on 16 vCPUs (AMD EPYC), summing to 5.7 min.", "UppASD, classical Heisenberg Monte Carlo temperature scan with the model's ground state and spin waves (2 spins and 4 couplings per cell, supercells of some thousands of spins): 17 s on 16 vCPUs (Intel Xeon).", "Together these used 96 vCPU-minutes."]}}